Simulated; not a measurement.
{"material": "amorphous SiO₂/largely crystalline HfO₂ with an oxide layer of 50% Cs and 50% Hg", "family": "dipole layers between amorphous silica and largely crystalline hafnia", "design": {"dopant": "Hg", "codopant": "Cs", "share": 50}, "added_cations_1e14_per_cm2": {"Cs": 3.63, "Hg": 3.63}, "method": "Learned potentials made this structure. NEP89 quenched the two films, and PET-MAD relaxed them, and then, with every mass set to 25 u, melted the middle of the stack at 5000 K, held it at 3200 K for 4.5 ps, cooled it to 1400 K in 9 ps and then to 100 K, and relaxed it. r²SCAN at 500 eV (PAW, Γ point, dipole correction) then relaxed it for up to 12 steps, towards 0.12 eV/Å. Atoms tagged 0 stayed where the potentials put them, and those tagged 2 moved as one body. The undoped stacks' and crystalline oxides' values were calculated beforehand in the DFT code, with the same PAW files. A threshold shift is the vacuum step of a blank, which is the same stack with a layer of HfO₂, less this stack's.", "check_against_measurements": "This method missed its check: for six elements, differences between mean shifts were 0.32 V off, where 0.25 was allowed and predicting no change gives 0.44. That supports a large change's direction, and not its size. The other quantities are unchecked. No measured shift was compared for Cs. No measured shift was compared for Hg.", "limits": "There is no silicon channel, gate metal or fixed charge, and the layer was put at the interface by hand. The potentials have no explicit long-range electrostatics. PET-MAD's energies favour large dipoles more than r²SCAN's do, so it probably exaggerates differences between layers. The slab's free faces can set its gap. The melt's height is fixed by an assumed volume for each oxide, which the added thickness mostly repeats.", "note": "This is one small glass. Its step scatters from glass to glass by 0.6 to 1.2 V, depending on the layer, so only the mean of many is a prediction. A state's shares are as the DFT code divides it among the atoms, and another division would give other shares.", "zero_of_the_shifts": "The blank only adds HfO₂ to HfO₂, which should shift nothing, yet its vacuum step lies 0.26 ± 0.05 V from that of the stack with no layer, for an unknown cause. So the zero of these shifts is unsure by about that much, and those from the blank were mostly more negative than the measured ones.", "threshold_shift_of_all_cells_V": {"mean": -1.656, "standard_error": 0.107, "cells": 99, "mean_from_the_stack_with_no_layer": -1.392}, "r2SCAN": {"vacuum_step_hafnia_less_silica_eV": -1.265, "slab_gap_eV": 2.805, "highest_filled_state_shares": {"Si": 0.05, "O": 0.92, "Hf": 0.0, "Cs": 0.03, "Hg": 0.0}, "lowest_empty_state_shares": {"Si": 0.06, "O": 0.49, "Hf": 0.01, "Cs": 0.03, "Hg": 0.41}, "threshold_shift_V": -0.648, "largest_force_left_eV_per_angstrom": 0.067, "dopants": {"Cs": {"effective_coordination_number": 7.09, "oxygen_bond_angstrom": 3.188, "share_of_its_oxygens_on_Si": 0.73, "share_of_its_oxygens_on_Hf": 0.31}, "Hg": {"effective_coordination_number": 2.19, "oxygen_bond_angstrom": 2.021, "share_of_its_oxygens_on_Si": 0.62, "share_of_its_oxygens_on_Hf": 0.25}}, "Si_O_Si_bridges": 43, "oxygens_on_one_Si": 10, "O_O_bonds": 0}, "structure_from_the_learned_potentials": {"cell_angstrom": [10.5, 10.5, 30.0], "elements": "Si Si O O O O Si Si O Si Si Si O O Si O O O O O Si Si Si O Si Si O O Si Si O Si O O O O O Si Si O O O O O O O O O O O Si O Si O O O Si O O O Si O O O O O O O O Si Si O O O O O O O O Hf Hf O Hf Hf O O Hf O O Hf Hf O O O Hf O O O O O O O Hf O O Hf Hf Hf Hf O O Hf Hf O O O Hf Hf O O O O O O Hf O O Hf Hf O O O O Hf O O Hf O O O Hf O Hf O Cs O O Hg O Cs Cs O Cs Hg Hg O Hg O", "tags": "01010001011101111101010101100000111011110001101110110101101000011001101012222211222222211221121212121111111222211221222111212212121221111122111111111111111111", "positions_angstrom": [[0.085, 1.847, 6.386], [1.116, 8.24, 9.432], [5.733, 1.923, 9.049], [0.318, 1.381, 12.211], [9.48, 2.924, 5.755], [9.494, 8.159, 6.326], [8.336, 3.964, 6.382], [0.293, 0.165, 13.362], [6.788, 7.422, 6.097], [3.198, 4.042, 11.374], [7.013, 1.769, 9.978], [0.316, 0.627, 16.494], [6.843, 3.628, 5.808], [3.34, 5.671, 11.01], [4.324, 6.945, 11.311], [1.952, 0.55, 16.647], [5.812, 6.496, 11.745], [9.55, 9.612, 12.987], [8.656, 5.58, 6.278], [7.983, 7.362, 13.04], [0.212, 9.227, 6.678], [0.122, 2.909, 11.674], [4.4, 2.756, 8.654], [9.351, 3.375, 12.626], [8.275, 7.118, 6.758], [8.735, 7.336, 9.888], [1.525, 9.125, 10.686], [4.267, 8.167, 5.315], [3.259, 9.254, 6.065], [3.869, 7.798, 8.434], [1.657, 8.867, 5.954], [5.261, 3.991, 6.068], [6.994, 1.976, 13.151], [8.224, 6.053, 10.776], [10.092, 9.855, 17.225], [4.216, 2.88, 5.443], [3.675, 7.796, 12.515], [6.255, 0.629, 12.459], [7.308, 6.145, 12.133], [3.564, 3.268, 9.942], [1.594, 2.156, 5.837], [10.28, 0.24, 6.19], [2.362, 7.375, 8.862], [4.584, 7.822, 9.91], [1.691, 9.963, 13.336], [8.092, 7.309, 8.379], [8.365, 1.465, 9.185], [4.028, 3.663, 12.628], [7.266, 3.129, 10.862], [3.715, 9.208, 7.636], [7.722, 3.266, 12.417], [8.308, 8.632, 10.816], [5.203, 6.975, 5.994], [7.283, 4.744, 12.971], [8.313, 3.641, 7.963], [6.933, 9.742, 13.062], [8.205, 8.905, 12.44], [0.012, 2.103, 7.988], [10.36, 7.238, 9.818], [4.516, 6.73, 7.434], [3.172, 1.799, 6.114], [5.078, 5.465, 5.369], [3.427, 1.845, 7.725], [1.522, 3.752, 11.735], [10.051, 3.249, 10.186], [3.462, 0.288, 5.558], [4.916, 3.97, 7.681], [4.66, 0.616, 12.407], [6.821, 0.524, 10.951], [9.313, 2.744, 8.856], [3.603, 0.535, 16.631], [0.502, 9.185, 8.296], [8.073, 7.855, 18.988], [4.349, 4.247, 22.872], [1.873, 2.492, 24.63], [4.682, 5.997, 24.684], [9.932, 2.49, 24.684], [1.873, 5.994, 24.631], [8.284, 9.453, 21.024], [9.38, 5.958, 19.191], [3.239, 9.494, 23.157], [7.122, 9.496, 24.628], [5.827, 7.743, 24.258], [0.575, 4.239, 24.259], [4.349, 0.745, 22.873], [1.822, 7.745, 22.671], [0.574, 7.74, 24.258], [5.391, 7.695, 19.054], [2.971, 2.584, 21.026], [0.578, 0.74, 24.26], [8.49, 9.493, 23.157], [4.446, 5.966, 17.154], [5.692, 5.939, 20.756], [9.602, 0.741, 22.872], [4.09, 2.64, 19.149], [7.072, 7.74, 22.671], [2.849, 4.259, 19.0], [1.873, 9.492, 24.63], [0.391, 5.974, 20.83], [7.123, 5.996, 24.631], [0.127, 4.345, 18.972], [2.939, 9.393, 21.067], [6.795, 4.18, 20.49], [1.454, 7.764, 15.319], [5.757, 2.205, 20.3], [1.498, 7.665, 20.534], [1.525, 4.284, 20.52], [3.238, 5.996, 23.157], [5.824, 0.743, 24.259], [4.681, 9.493, 24.684], [7.12, 2.492, 24.629], [4.113, 9.276, 19.312], [9.449, 9.35, 19.083], [9.932, 5.991, 24.682], [1.822, 4.243, 22.674], [4.17, 0.414, 15.123], [8.488, 2.49, 23.158], [8.489, 5.991, 23.157], [4.679, 2.497, 24.685], [8.09, 4.123, 18.948], [3.209, 0.714, 19.276], [5.394, 4.231, 18.96], [9.599, 4.239, 22.873], [8.255, 2.535, 21.016], [3.239, 2.496, 23.157], [7.072, 0.742, 22.673], [0.104, 7.618, 18.988], [5.824, 4.244, 24.26], [9.497, 2.62, 19.023], [7.069, 4.245, 22.674], [8.173, 5.977, 20.904], [1.822, 0.746, 22.672], [9.6, 7.742, 22.87], [6.803, 7.731, 20.532], [10.46, 0.756, 14.883], [2.924, 5.971, 20.974], [7.132, 0.741, 20.607], [0.511, 9.714, 20.313], [4.35, 7.745, 22.87], [9.932, 9.491, 24.684], [1.79, 0.746, 20.649], [10.28, 1.956, 17.291], [4.25, 5.952, 19.22], [5.777, 9.726, 20.42], [6.71, 8.159, 16.275], [4.235, 9.74, 17.39], [8.925, 6.006, 17.182], [10.402, 6.929, 16.26], [2.844, 7.669, 19.048], [2.473, 3.177, 14.814], [6.576, 3.968, 16.157], [8.43, 0.741, 19.04], [0.836, 6.841, 12.663], [3.105, 10.246, 11.32], [2.985, 6.916, 16.262], [0.497, 2.268, 20.339], [3.832, 9.238, 14.014], [4.167, 1.967, 17.23]]}, "structure_after_r2SCAN": {"cell_angstrom": [10.5, 10.5, 30.0], "elements": "Si Si O O O O Si Si O Si Si Si O O Si O O O O O Si Si Si O Si Si O O Si Si O Si O O O O O Si Si O O O O O O O O O O O Si O Si O O O Si O O O Si O O O O O O O O Si Si O O O O O O O O Hf Hf O Hf Hf O O Hf O O Hf Hf O O O Hf O O O O O O O Hf O O Hf Hf Hf Hf O O Hf Hf O O O Hf Hf O O O O O O Hf O O Hf Hf O O O O Hf O O Hf O O O Hf O Hf O Cs O O Hg O Cs Cs O Cs Hg Hg O Hg O", "tags": "01010001011101111101010101100000111011110001101110110101101000011001101012222211222222211221121212121111111222211221222111212212121221111122111111111111111111", "positions_angstrom": [[0.085, 1.847, 6.386], [1.129, 8.258, 9.437], [5.733, 1.923, 9.049], [0.359, 1.306, 12.33], [9.48, 2.924, 5.755], [9.494, 8.159, 6.326], [8.336, 3.964, 6.382], [0.37, -0.004, 13.386], [6.788, 7.422, 6.097], [3.212, 3.984, 11.354], [7.012, 1.756, 9.97], [0.524, 0.066, 16.524], [6.843, 3.628, 5.808], [3.347, 5.585, 10.906], [4.338, 6.838, 11.234], [2.166, -0.035, 16.611], [5.821, 6.417, 11.703], [9.628, 9.485, 12.934], [8.656, 5.58, 6.278], [7.974, 7.32, 13.019], [0.212, 9.227, 6.678], [0.15, 2.811, 11.708], [4.4, 2.756, 8.654], [9.372, 3.308, 12.634], [8.275, 7.118, 6.758], [8.749, 7.327, 9.877], [1.562, 9.158, 10.672], [4.267, 8.167, 5.315], [3.259, 9.254, 6.065], [3.869, 7.798, 8.434], [1.657, 8.867, 5.954], [5.261, 3.991, 6.068], [7.021, 1.95, 13.157], [8.252, 6.028, 10.752], [10.341, 9.242, 17.209], [4.216, 2.88, 5.443], [3.626, 7.643, 12.426], [6.282, 0.601, 12.471], [7.325, 6.104, 12.098], [3.542, 3.19, 9.94], [1.594, 2.156, 5.837], [10.28, 0.24, 6.19], [2.362, 7.375, 8.862], [4.612, 7.779, 9.889], [1.802, 9.854, 13.344], [8.092, 7.309, 8.379], [8.36, 1.458, 9.169], [4.106, 3.654, 12.575], [7.285, 3.108, 10.86], [3.715, 9.208, 7.636], [7.747, 3.235, 12.411], [8.29, 8.611, 10.797], [5.203, 6.975, 5.994], [7.327, 4.718, 12.954], [8.313, 3.641, 7.963], [7.003, 9.733, 13.046], [8.236, 8.854, 12.423], [0.012, 2.103, 7.988], [10.377, 7.253, 9.832], [4.516, 6.73, 7.434], [3.172, 1.799, 6.114], [5.078, 5.465, 5.369], [3.427, 1.845, 7.725], [1.56, 3.644, 11.752], [10.071, 3.156, 10.218], [3.462, 0.288, 5.558], [4.916, 3.97, 7.681], [4.683, 0.582, 12.492], [6.789, 0.517, 10.942], [9.313, 2.744, 8.856], [3.814, -0.068, 16.678], [0.502, 9.185, 8.296], [8.343, 7.194, 18.99], [4.612, 3.566, 22.894], [2.136, 1.811, 24.652], [4.945, 5.316, 24.706], [10.195, 1.809, 24.707], [2.136, 5.313, 24.653], [8.551, 8.771, 21.041], [9.675, 5.3, 19.214], [3.502, 8.813, 23.179], [7.385, 8.814, 24.651], [6.09, 7.062, 24.281], [0.838, 3.558, 24.282], [4.612, 0.064, 22.895], [2.084, 7.064, 22.693], [0.837, 7.059, 24.28], [5.657, 7.036, 19.073], [3.249, 1.906, 21.054], [0.841, 0.059, 24.282], [8.753, 8.812, 23.179], [4.757, 5.308, 17.176], [5.969, 5.28, 20.773], [9.865, 0.06, 22.894], [4.361, 1.979, 19.204], [7.335, 7.059, 22.694], [3.123, 3.595, 19.036], [2.136, 8.811, 24.652], [0.666, 5.325, 20.847], [7.386, 5.314, 24.653], [0.397, 3.674, 19.032], [3.209, 8.713, 21.079], [7.067, 3.525, 20.517], [1.813, 7.158, 15.314], [6.037, 1.537, 20.334], [1.774, 7.009, 20.547], [1.801, 3.621, 20.55], [3.501, 5.315, 23.179], [6.087, 0.062, 24.281], [4.944, 8.812, 24.706], [7.382, 1.811, 24.651], [4.364, 8.605, 19.311], [9.719, 8.693, 19.073], [10.195, 5.31, 24.704], [2.085, 3.562, 22.696], [4.443, -0.107, 15.186], [8.752, 1.809, 23.18], [8.752, 5.31, 23.179], [4.942, 1.816, 24.707], [8.361, 3.481, 18.978], [3.461, 0.045, 19.299], [5.669, 3.561, 18.994], [9.862, 3.558, 22.895], [8.529, 1.864, 21.042], [3.502, 1.814, 23.179], [7.334, 0.061, 22.695], [0.386, 6.968, 18.996], [6.087, 3.563, 24.282], [9.75, 1.964, 19.122], [7.332, 3.564, 22.696], [8.449, 5.317, 20.929], [2.085, 0.064, 22.694], [9.863, 7.061, 22.892], [7.082, 7.074, 20.541], [10.55, 0.379, 14.971], [3.199, 5.307, 21.0], [7.392, 0.06, 20.632], [0.775, 9.063, 20.311], [4.613, 7.064, 22.892], [10.195, 8.81, 24.706], [2.05, 0.077, 20.674], [10.533, 1.339, 17.408], [4.529, 5.283, 19.242], [6.042, 9.069, 20.404], [6.951, 7.556, 16.282], [4.41, 9.086, 17.383], [9.302, 5.372, 17.185], [10.764, 6.317, 16.265], [3.112, 6.992, 19.053], [2.829, 2.502, 14.654], [6.916, 3.346, 16.221], [8.691, 0.071, 19.076], [0.853, 6.704, 12.656], [3.161, 10.208, 11.376], [3.318, 6.27, 16.256], [0.772, 1.608, 20.409], [3.959, 8.889, 13.974], [4.412, 1.332, 17.295]]}, "run_times": ["melt and quench of 2 cells with the learned potential PET-MAD, 64 runs (158 atoms): 2,548 to 8,130 s each on 4 vCPUs (AMD EPYC, Intel Xeon).", "r²SCAN relaxation, 119 runs (158 atoms): 164 to 1,508 s each on 16 vCPUs (AMD EPYC, Intel Xeon).", "HSE06 single point, 3 runs (158 atoms): 474 to 675 s each on 16 vCPUs (AMD EPYC)."]}